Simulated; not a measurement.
{"formula": "LaCrO3", "space_group": "Pm-3m", "property": "magnetic ground state among collinear orders", "method": {"name": "r²SCAN+U (U = 1 eV on Cr)", "program": "dft", "known_error": "On oxides and halides with a U in our tests, it told rightly whether a magnet has a net moment or is an antiferromagnet in 158 of 184, missed measured ordered moments by 0.3 μB on average, and gave an order to 10 of 11 that really have none. Its competing phases and elements may have used one too. Put on one zero, their energies agreed within 0.13 meV per atom in nine of ten, but about one magnetic run in fifty ended in another state."}, "notes": ["The moments are spins alone, and a site's is that within a sphere whose radius is about 0.4 of its atom's shortest bond.", "A real form can lie above another if it is made at high pressure or temperature. DFT can also misrank two forms, as r²SCAN puts rutile above anatase, and hcp Co above bcc.", "In our tests on oxides, the gap in r²SCAN with a U missed measured ones by 0.5 eV on average, and was about as often too wide as too narrow."], "caution": "Some of these results are doubtful; see the notes after them.", "values": {"magnetic_order": "antiferromagnetic", "kind_of_order_is_decided_in_this_method": true, "net_moment_μB_per_formula_unit": 0.0, "site_moments_μB": {"Cr": [2.31, -2.31]}, "list_of_orders": [{"order": "the ground state's order (spins opposed in all of the Cr–Cr pairs at 3.88 Å)", "energy_meV_per_magnetic_atom": -126}, {"order": "spins opposed in 2/3 of the Cr–Cr pairs at 3.88 Å", "energy_meV_per_magnetic_atom": -91}, {"order": "spins opposed in 1/3 of the Cr–Cr pairs at 3.88 Å", "energy_meV_per_magnetic_atom": -49}, {"order": "parallel spins", "energy_meV_per_magnetic_atom": 0}]}, "structure": {"cell": {"a": 3.875}, "sites": [["La", "1a", 0, 0, 0], ["Cr", "1b", 0.5, 0.5, 0.5], ["O", "3c", 0, 0.5, 0.5]], "relaxed_in": "r²SCAN+U (U = 1 eV on Cr)", "starting_structure": "a calculated one from the Materials Project"}, "ground_state": {"method": "r²SCAN+U", "program": "dft", "energy_above_hull_meV_per_atom": 40}, "notes_on_the_results": {"notes": ["By their coarse meshes of k-points, the list's energies can be several meV off.", "The crystal lies 40 meV per atom above another structure of this formula, a measured one (COD 2104121) in space group Pnma.", "Spins are opposed in all of the Cr–Cr pairs at 3.87 Å and in none at 5.48 Å. The spins form alternating (111) layers, 2.2 Å apart. The pairs that O bridges at over 140° are Cr–O–Cr at 3.87 Å (180°), all opposed.", "This is the lowest state found from five collinear starts. The list's distances and energies, per Cr, are from rougher runs with fewer k-points, on the structure relaxed from parallel spins. With the two compared states relaxed and with the full k-points, this state lies 128 meV per Cr below parallel spins. The list leaves out the state without moments, which lies at +2407."]}}